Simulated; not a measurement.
{"formula": "CuCr2WO8", "space_group": "Cmmm", "property": "magnetic ground state among collinear orders", "method": {"name": "r²SCAN+U (U = 1 eV on Cr and 3 eV on W)", "program": "dft", "known_error": "On oxides and halides with a U in our tests, it told rightly whether a magnet has a net moment or is an antiferromagnet in 158 of 184, missed measured ordered moments by 0.3 μB on average, and gave an order to 10 of 11 that really have none. Its competing phases and elements may have used any of our builds. Put on one zero, their energies agreed within 0.13 meV per atom in nine of ten, but about one magnetic run in fifty ended in another state."}, "notes": ["The moments are spins alone, and a site's is that within a sphere whose radius is about 0.4 of its atom's shortest bond.", "A label such as O1 counts that element's sites, in the structure's order.", "The values with spin–orbit coupling rest on a further run, with no atom moved and the spins started along c. All the others leave it out.", "The polarisation is averaged over about 0.1 eV.", "r²SCAN binds monovalent Cu in oxides too weakly against divalent Cu and the metal, by about 0.1 eV for each Cu atom in our test against measurement. So it makes Cu₂O unstable against CuO and Cu, though the real one is stable."], "caution": "Some of these results are doubtful; see the notes after them.", "values": {"magnetic_order": "ferrimagnetic", "kind_of_order_is_decided_in_this_method": true, "net_moment_μB_per_formula_unit": 3.0, "magnetisation_T": 0.29, "site_moments_μB": {"Cu": -0.9, "Cr": 2.0, "W": 0.08, "O1": -0.26, "O2": -0.04, "O3": -0.14}, "spin_polarisation_at_fermi_level_percent": 100, "whole_band_gap_of_the_insulating_spin_eV": 2.7, "with_spin_orbit": {"sizes_of_spin_moments_μB": {"Cu": 0.9, "Cr": 2.0, "O": {"from": 0.04, "to": 0.25}}, "net_spin_moment_μB_per_formula_unit": 3.0}, "without_it_on_the_same_k_points": {"sizes_of_spin_moments_μB": {"Cu": 0.9, "Cr": 2.0, "O": {"from": 0.04, "to": 0.25}}, "net_spin_moment_μB_per_formula_unit": 3.0}, "list_of_orders": [{"order": "the ground state's order (spins opposed in none of the Cr–Cr pairs at 2.84 Å, none at 3.02 Å, all of the Cr–Cu pairs at 3.53 Å and none of the Cu–Cu pairs at 4.57 Å)", "energy_meV_per_magnetic_atom": -107}, {"order": "spins opposed in none of the Cr–Cr pairs at 2.84 Å, all at 3.02 Å, all of the Cr–Cu pairs at 3.53 Å and none of the Cu–Cu pairs at 4.57 Å", "energy_meV_per_magnetic_atom": -85}, {"order": "spins opposed in none of the Cr–Cr pairs at 2.84 Å, none at 3.02 Å, half of the Cr–Cu pairs at 3.53 Å and half of the Cu–Cu pairs at 4.57 Å", "energy_meV_per_magnetic_atom": -49}, {"order": "parallel spins", "energy_meV_per_magnetic_atom": 0}, {"order": "spins opposed in all of the Cr–Cr pairs at 2.84 Å, none at 3.02 Å, half of the Cr–Cu pairs at 3.53 Å and half of the Cu–Cu pairs at 4.57 Å", "energy_meV_per_magnetic_atom": 57}]}, "structure": {"cell": {"a": 6.409, "b": 6.439, "c": 5.894}, "sites": [["Cu", "2a", 0, 0, 0], ["Cr", "4l", 0, 0.5, 0.2414], ["W", "2d", 0, 0, 0.5], ["O", "4g", 0.3112, 0, 0], ["O", "4h", 0.3019, 0, 0.5], ["O", "8n", 0, 0.2005, 0.2632]], "relaxed_in": "r²SCAN+U (U = 1 eV on Cr and 3 eV on W)", "starting_structure": "a calculated one from the Alexandria database"}, "ground_state": {"method": "r²SCAN+U", "program": "dft", "energy_above_hull_meV_per_atom": 54}, "notes_on_the_results": {"notes": ["By their coarse meshes of k-points, the list's energies can be several meV off.", "Spins are parallel out to 3.05 Å, and opposed in all of the Cr–Cu pairs at 3.51 Å and in none of the Cr–Cr pairs at 4.54 Å.", "This is the lowest state found from 22 collinear starts. The list's distances and energies, per Cu or Cr atom, are from rougher runs with fewer k-points, on the structure relaxed from parallel spins. With the two compared states relaxed and with the full k-points, this state lies 118 meV per Cu or Cr atom below parallel spins. The list leaves out further states, from −44 up.", "The electrons with a U may settle in several states, and this is the lowest that a search found in this cell.", "It is a half-metal, with its gap in the minority spin.", "The crystal comes out as a metal with its U, which suits insulators: a U favours moments, and an order of charges or orbitals that would open a gap can be missed."]}}